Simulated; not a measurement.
{"material": "amorphous SiO₂/largely crystalline HfO₂ with an oxide layer of 75% Mg and 25% Zr", "family": "dipole layers between amorphous silica and largely crystalline hafnia", "design": {"dopant": "Zr", "codopant": "Mg", "share": 75}, "added_cations_1e14_per_cm2": {"Mg": 5.44, "Zr": 1.81}, "method": "Learned potentials made this structure. NEP89 quenched the two films, and PET-MAD relaxed them, and then, with every mass set to 25 u, melted the middle of the stack at 5000 K, held it at 3200 K for 4.5 ps, cooled it to 1400 K in 9 ps and then to 100 K, and relaxed it. r²SCAN at 500 eV (PAW, Γ point, dipole correction) then relaxed it for up to 12 steps, towards 0.12 eV/Å. Atoms tagged 0 stayed where the potentials put them, and those tagged 2 moved as one body. The undoped stacks' and crystalline oxides' values were calculated beforehand in the DFT code, with the same PAW files. A threshold shift is the vacuum step of a blank, which is the same stack with a layer of HfO₂, less this stack's.", "check_against_measurements": "This method missed its check: for six elements, differences between mean shifts were 0.32 V off, where 0.25 was allowed and predicting no change gives 0.44. That supports a large change's direction, and not its size. The other quantities are unchecked. No measured shift was compared for Zr.", "limits": "There is no silicon channel, gate metal or fixed charge, and the layer was put at the interface by hand. The potentials have no explicit long-range electrostatics. PET-MAD's energies favour large dipoles more than r²SCAN's do, so it probably exaggerates differences between layers. The slab's free faces can set its gap. The melt's height is fixed by an assumed volume for each oxide, which the added thickness mostly repeats.", "note": "This is one small glass. Its step scatters from glass to glass by 0.6 to 1.2 V, depending on the layer, so only the mean of many is a prediction. A state's shares are as the DFT code divides it among the atoms, and another division would give other shares.", "zero_of_the_shifts": "The blank only adds HfO₂ to HfO₂, which should shift nothing, yet its vacuum step lies 0.26 ± 0.05 V from that of the stack with no layer, for an unknown cause. So the zero of these shifts is unsure by about that much, and those from the blank were mostly more negative than the measured ones. This layer's mean shift is negative from the blank and positive from the stack with no layer, so the calculation doesn't show which way it moves a threshold.", "threshold_shift_of_all_cells_V": {"mean": -0.155, "standard_error": 0.074, "cells": 128, "mean_from_the_stack_with_no_layer": 0.11}, "r2SCAN": {"vacuum_step_hafnia_less_silica_eV": -2.087, "slab_gap_eV": 3.817, "highest_filled_state_shares": {"O": 0.96, "Si": 0.02, "Hf": 0.0, "Mg": 0.01, "Zr": 0.01}, "lowest_empty_state_shares": {"O": 0.36, "Si": 0.01, "Hf": 0.07, "Mg": 0.02, "Zr": 0.54}, "threshold_shift_V": 0.262, "largest_force_left_eV_per_angstrom": 0.109, "dopants": {"Mg": {"effective_coordination_number": 4.33, "oxygen_bond_angstrom": 2.022, "share_of_its_oxygens_on_Si": 0.3, "share_of_its_oxygens_on_Hf": 0.74}, "Zr": {"effective_coordination_number": 4.1, "oxygen_bond_angstrom": 1.992, "share_of_its_oxygens_on_Si": 0.56, "share_of_its_oxygens_on_Hf": 0.44}}, "Si_O_Si_bridges": 43, "oxygens_on_one_Si": 10, "O_O_bonds": 0}, "structure_from_the_learned_potentials": {"cell_angstrom": [10.5, 10.5, 28.0], "elements": "O Si O O O O O O Si Si O O O Si O O O Si O O Si O O O Si Si O Si Si Si Si O O O O O O Si Si O Si O Si O O O O O Si Si O O O Si O O O Si O O Si O Si O O Si Si O O O O O Hf O O O Hf O O O O O O O O O Hf O Hf O O O O O O O Hf O O O O O Hf O Hf O O O Hf O Hf Hf Hf O O O Hf O Hf Hf O O O Hf Hf O Hf O Hf O O Hf O O O Hf O Hf Hf Hf O Hf O O O O Mg O O O Mg O O Zr Zr O Mg Mg O Mg Mg O", "tags": "110000110001111101010001101100011000100010010101110001001001010101101000212111222211222212122122111221111212222212121111211221222122111112122111111111111111111111", "positions_angstrom": [[0.941, 4.393, 11.425], [0.643, 1.311, 9.109], [7.84, 9.416, 5.513], [8.157, 5.403, 7.302], [1.144, 0.239, 5.76], [3.814, 4.537, 5.5], [7.965, 9.219, 9.823], [6.983, 0.996, 9.433], [5.002, 1.686, 6.035], [2.759, 5.348, 6.463], [5.724, 2.92, 5.289], [7.107, 10.014, 12.852], [5.574, 9.643, 10.5], [5.612, 10.123, 12.069], [8.97, 3.598, 12.025], [7.763, 2.867, 15.24], [7.448, 3.324, 8.811], [9.99, 3.847, 10.777], [1.737, 1.59, 7.882], [1.56, 10.324, 13.052], [8.158, 5.497, 5.675], [0.932, 2.723, 5.562], [3.029, 6.828, 5.881], [9.342, 4.889, 9.711], [9.097, 8.917, 10.988], [9.995, 9.21, 8.565], [10.267, 8.456, 9.975], [1.646, 3.254, 12.455], [6.322, 9.556, 6.079], [4.019, 7.942, 6.497], [8.679, 4.283, 8.353], [5.27, 5.566, 9.847], [8.68, 7.733, 11.929], [1.177, 5.092, 6.362], [6.14, 9.698, 7.697], [0.122, 8.522, 5.517], [0.542, 2.029, 12.484], [4.744, 5.787, 8.359], [5.435, 4.437, 5.744], [9.903, 0.354, 8.615], [5.19, 5.473, 11.512], [5.652, 0.36, 5.419], [0.051, 3.935, 6.14], [3.023, 2.683, 11.849], [9.838, 3.474, 7.534], [4.96, 2.607, 9.919], [8.956, 8.503, 7.553], [1.388, 0.58, 10.384], [0.722, 0.438, 11.876], [6.199, 2.297, 8.918], [4.578, 7.365, 7.934], [5.369, 8.294, 5.665], [9.338, 4.465, 5.186], [8.066, 9.817, 14.175], [8.583, 6.984, 5.275], [2.973, 9.179, 6.406], [10.433, 2.571, 9.869], [1.333, 9.26, 6.364], [5.412, 1.902, 7.58], [5.227, 1.215, 12.152], [9.041, 8.372, 5.931], [4.688, 9.193, 12.955], [1.845, 1.586, 6.262], [1.516, 7.534, 13.414], [5.596, 4.886, 7.306], [4.628, 2.578, 11.505], [6.621, 9.942, 9.274], [3.397, 1.702, 5.852], [9.712, 10.29, 11.687], [3.217, 5.222, 8.046], [0.969, 8.95, 7.92], [6.674, 5.241, 5.045], [6.486, 7.776, 22.528], [6.312, 6.316, 18.301], [10.442, 6.037, 22.902], [3.97, 5.978, 19.324], [8.108, 9.685, 17.435], [4.074, 4.286, 17.345], [2.384, 9.533, 22.949], [5.189, 9.525, 22.898], [2.703, 4.278, 21.125], [10.483, 4.289, 20.938], [4.043, 9.571, 19.309], [7.089, 1.113, 17.911], [2.385, 6.028, 22.943], [7.958, 0.779, 21.138], [6.484, 0.776, 22.525], [7.63, 9.53, 22.955], [2.708, 9.66, 16.974], [10.489, 0.78, 20.942], [6.564, 6.065, 12.086], [10.435, 2.541, 22.892], [2.708, 0.778, 21.134], [6.385, 9.214, 18.347], [5.239, 7.77, 20.94], [7.961, 7.783, 21.144], [0.281, 7.68, 14.87], [6.596, 7.225, 14.657], [1.622, 4.008, 17.099], [5.232, 4.275, 20.932], [2.378, 2.532, 22.944], [3.68, 9.27, 15.343], [5.373, 0.608, 18.812], [9.23, 9.618, 19.265], [8.36, 2.611, 17.216], [10.491, 7.794, 20.949], [1.392, 6.338, 15.982], [7.955, 4.284, 21.132], [3.823, 6.027, 21.415], [7.626, 2.53, 22.944], [9.073, 6.033, 21.428], [1.235, 4.282, 22.522], [2.676, 5.859, 17.528], [5.238, 0.772, 20.937], [1.225, 6.188, 18.773], [5.188, 6.021, 22.894], [5.042, 7.764, 18.841], [9.469, 2.47, 19.073], [10.424, 7.771, 18.855], [0.396, 4.533, 15.533], [5.184, 2.528, 22.891], [10.419, 2.637, 15.038], [3.558, 7.708, 17.442], [1.241, 7.783, 22.532], [1.235, 0.782, 22.526], [1.602, 1.048, 16.956], [3.824, 9.529, 21.42], [7.631, 6.026, 22.953], [9.068, 2.533, 21.418], [9.222, 6.097, 19.348], [10.44, 9.541, 22.913], [3.819, 2.529, 21.414], [4.472, 2.517, 19.211], [7.117, 3.887, 18.059], [9.497, 0.695, 17.059], [2.884, 2.488, 17.729], [1.741, 4.199, 13.774], [6.481, 4.277, 22.52], [0.289, 0.809, 18.777], [9.077, 9.533, 21.432], [2.709, 7.781, 21.137], [5.425, 4.474, 18.817], [4.071, 0.789, 17.307], [9.498, 4.446, 17.046], [9.001, 8.495, 14.269], [1.224, 9.377, 18.54], [2.843, 9.041, 13.56], [9.135, 0.533, 14.211], [3.808, 6.075, 11.987], [9.655, 5.823, 14.473], [2.054, 5.926, 12.542], [1.669, 2.267, 19.215], [1.022, 9.282, 15.769], [7.878, 6.642, 13.412], [8.913, 2.476, 13.746], [5.32, 3.905, 12.062], [0.316, 0.639, 15.444], [5.448, 8.759, 14.777], [9.13, 7.87, 17.244], [8.136, 5.832, 17.743], [0.052, 4.366, 18.925], [7.153, 9.816, 15.532]]}, "structure_after_r2SCAN": {"cell_angstrom": [10.5, 10.5, 28.0], "elements": "O Si O O O O O O Si Si O O O Si O O O Si O O Si O O O Si Si O Si Si Si Si O O O O O O Si Si O Si O Si O O O O O Si Si O O O Si O O O Si O O Si O Si O O Si Si O O O O O Hf O O O Hf O O O O O O O O O Hf O Hf O O O O O O O Hf O O O O O Hf O Hf O O O Hf O Hf Hf Hf O O O Hf O Hf Hf O O O Hf Hf O Hf O Hf O O Hf O O O Hf O Hf Hf Hf O Hf O O O O Mg O O O Mg O O Zr Zr O Mg Mg O Mg Mg O", "tags": "110000110001111101010001101100011000100010010101110001001001010101101000212111222211222212122122111221111212222212121111211221222122111112122111111111111111111111", "positions_angstrom": [[0.918, 4.39, 11.372], [0.639, 1.313, 9.094], [7.84, 9.416, 5.513], [8.157, 5.403, 7.302], [1.144, 0.239, 5.76], [3.814, 4.537, 5.5], [7.906, 9.196, 9.826], [6.97, 0.995, 9.447], [5.002, 1.686, 6.035], [2.759, 5.348, 6.463], [5.724, 2.92, 5.289], [7.017, 9.972, 12.721], [5.477, 9.652, 10.422], [5.511, 10.104, 11.989], [8.927, 3.635, 11.943], [7.578, 2.923, 15.079], [7.448, 3.324, 8.811], [9.978, 3.857, 10.723], [1.737, 1.59, 7.882], [1.465, 10.338, 13.036], [8.158, 5.497, 5.675], [0.932, 2.723, 5.562], [3.029, 6.828, 5.881], [9.351, 4.923, 9.68], [9.047, 8.89, 10.965], [9.995, 9.21, 8.565], [10.233, 8.443, 9.965], [1.584, 3.24, 12.416], [6.322, 9.556, 6.079], [4.019, 7.942, 6.497], [8.679, 4.283, 8.353], [5.249, 5.541, 9.846], [8.66, 7.692, 11.902], [1.177, 5.092, 6.362], [6.14, 9.698, 7.697], [0.122, 8.522, 5.517], [0.463, 2.032, 12.437], [4.744, 5.787, 8.359], [5.435, 4.437, 5.744], [9.903, 0.354, 8.615], [5.117, 5.448, 11.498], [5.652, 0.36, 5.419], [0.051, 3.935, 6.14], [2.958, 2.671, 11.813], [9.838, 3.474, 7.534], [4.945, 2.607, 9.908], [8.956, 8.503, 7.553], [1.364, 0.576, 10.374], [0.648, 0.443, 11.841], [6.196, 2.298, 8.917], [4.578, 7.365, 7.934], [5.369, 8.294, 5.665], [9.338, 4.465, 5.186], [7.932, 9.844, 14.069], [8.583, 6.984, 5.275], [2.973, 9.179, 6.406], [10.415, 2.573, 9.839], [1.333, 9.26, 6.364], [5.412, 1.902, 7.58], [5.127, 1.189, 12.128], [9.041, 8.372, 5.931], [4.603, 9.149, 12.864], [1.845, 1.586, 6.262], [1.405, 7.546, 13.255], [5.596, 4.886, 7.306], [4.565, 2.567, 11.479], [6.59, 9.945, 9.261], [3.397, 1.702, 5.852], [9.65, 10.283, 11.64], [3.217, 5.222, 8.046], [0.969, 8.95, 7.92], [6.674, 5.241, 5.045], [6.285, 7.83, 22.357], [6.107, 6.359, 18.155], [10.241, 6.092, 22.731], [3.765, 6.03, 19.16], [7.913, 9.743, 17.292], [3.868, 4.337, 17.178], [2.183, 9.588, 22.778], [4.988, 9.58, 22.727], [2.501, 4.333, 20.954], [10.282, 4.344, 20.768], [3.837, 9.628, 19.133], [6.906, 1.156, 17.768], [2.183, 6.082, 22.772], [7.757, 0.834, 20.966], [6.283, 0.831, 22.354], [7.429, 9.584, 22.784], [2.551, 9.71, 16.84], [10.288, 0.835, 20.771], [6.478, 6.057, 12.077], [10.233, 2.595, 22.722], [2.507, 0.833, 20.963], [6.167, 9.269, 18.165], [5.038, 7.825, 20.769], [7.76, 7.838, 20.973], [0.168, 7.714, 14.702], [6.483, 7.213, 14.68], [1.391, 4.066, 17.027], [5.031, 4.33, 20.761], [2.177, 2.587, 22.773], [3.535, 9.292, 15.23], [5.177, 0.663, 18.639], [9.017, 9.67, 19.108], [8.163, 2.664, 17.054], [10.29, 7.849, 20.778], [1.248, 6.372, 15.81], [7.754, 4.339, 20.961], [3.621, 6.082, 21.244], [7.424, 2.584, 22.772], [8.872, 6.088, 21.257], [1.034, 4.336, 22.351], [2.483, 5.913, 17.378], [5.036, 0.826, 20.766], [1.023, 6.275, 18.6], [4.986, 6.076, 22.723], [4.843, 7.813, 18.674], [9.28, 2.533, 18.905], [10.218, 7.837, 18.687], [0.232, 4.563, 15.422], [4.982, 2.583, 22.72], [10.232, 2.673, 14.945], [3.364, 7.751, 17.287], [1.039, 7.838, 22.361], [1.034, 0.837, 22.356], [1.419, 1.096, 16.804], [3.623, 9.583, 21.25], [7.429, 6.081, 22.782], [8.867, 2.588, 21.248], [9.007, 6.155, 19.177], [10.239, 9.596, 22.742], [3.618, 2.584, 21.243], [4.26, 2.568, 19.054], [6.9, 3.925, 17.885], [9.312, 0.741, 16.902], [2.688, 2.536, 17.581], [1.64, 4.192, 13.727], [6.279, 4.332, 22.349], [0.101, 0.861, 18.613], [8.876, 9.588, 21.262], [2.508, 7.836, 20.966], [5.217, 4.523, 18.642], [3.898, 0.852, 17.137], [9.281, 4.507, 16.884], [8.848, 8.526, 14.214], [1.025, 9.436, 18.404], [2.755, 9.019, 13.424], [8.992, 0.558, 14.098], [3.728, 6.047, 11.949], [9.528, 5.859, 14.363], [1.953, 5.914, 12.43], [1.496, 2.284, 19.074], [0.868, 9.293, 15.657], [7.764, 6.664, 13.401], [8.758, 2.496, 13.622], [5.251, 3.886, 12.063], [0.154, 0.661, 15.311], [5.316, 8.745, 14.712], [8.927, 7.928, 17.09], [7.924, 5.902, 17.553], [-0.181, 4.454, 18.752], [6.978, 9.879, 15.392]]}, "run_times": ["melt and quench of 2 cells with the learned potential PET-MAD, 64 runs (162 atoms): 2,016 to 4,498 s each on 4 vCPUs (AMD EPYC, Intel Xeon).", "r²SCAN relaxation, 128 runs (162 atoms): 100 to 1,011 s each on 16 vCPUs (AMD EPYC, Intel Xeon).", "HSE06 single point, 4 runs (162 atoms): 415 to 846 s each on 16 vCPUs (AMD EPYC, Intel Xeon)."]}